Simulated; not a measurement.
{"formula": "Cr2GeC", "space_group": "P6_3/mmc", "property": "optical response and colour of a metal", "method": {"name": "r²SCAN", "program": "dft", "known_error": "In our tests on 21 metals, its reflectance near 633 nm missed the measured one by 4 percentage points in the median, but by 19 to 28 in copper, TiN and AuAl₂, and in an earlier test by 38 in VN."}, "notes": ["The spectrum is that of independent particles, without local fields or spin–orbit coupling. The free electrons' damping isn't calculated, but taken as 0.1 eV. The transitions between bands are smeared by 0.1 eV, and their lifetimes, which would smooth peaks and dips, are left out.", "A reflectance is a flat surface's at normal incidence, and the colour is that of its mirror reflection in daylight. They and ε are means over polarisations. The film is free-standing and has that mean ε, and the sunlight is AM1.5G. The sphere is far smaller than the wavelength, and a value for a range is a mean over photon energy. The dip is the lowest clear local minimum from 390 to 750 nm, and its place is only rough.", "These are the figures of the magnetic order that is given, and can change much with that order. The plasma energy and colour can be far off if the moments are false.", "The lowest plasmon is taken as the first energy at which ε₁ rises through zero with an ε₂ under 2, or under 5 if that zero is sharp. The strongest peak of energy loss can lie far higher. Over 8 eV ε₁ often grazes zero, so the plasmon can be many eV wide, and another zero could have counted. Its energy hasn't been tested against measurement.", "The remaining notes are on the crystal's structure and ground state.", "r²SCAN can give a metal moments that are too large, or that the real one lacks, and can choose the wrong order."], "values": {"unscreened_plasma_energy_of_free_electrons_eV": 3.47, "least_unscreened_plasma_energy_over_polarisations_eV": 2.95, "polarisation_of_plasmon_and_onset": "across c", "lowest_plasmon_eV": 19.28, "interband_onset_eV": null, "reflectance_percent": {"450 nm": 50, "550 nm": 47, "633 nm": 52, "650 nm": 53}, "permittivity_at_633_nm": {"ε1": 3.7, "ε2": 22}, "dip_in_reflectance": {"wavelength_nm": 410, "reflectance_percent": 42}, "interband_ε2": {"0.5 eV": 34, "0.75 eV": 26, "1 eV": 31, "1.25 eV": 26, "1.5 eV": 27, "2 eV": 20, "3 eV": 13, "5 eV": 11}, "colour_CIELAB": {"L*": 75, "a*": 2, "b*": -1, "C*": 2}, "sunlight_absorbed_by_an_opaque_piece_percent": 47, "daylight_through_a_10_nm_film_percent": 24, "width_of_hyperbolic_range_eV": 0.0, "absorption_of_a_small_sphere_in_water_um2_per_um3": {"400 to 700 nm": 12, "700 to 1350 nm": 4.6}, "mean_interband_ε2_from_800_to_2500_nm": 28}, "structure": {"cell": {"a": 3.024, "c": 12.037}, "sites": [["Cr", "4f", "1/3", "2/3", 0.5851], ["Ge", "2c", "1/3", "2/3", 0.25], ["C", "2a", 0, 0, 0]], "relaxed_in": "r²SCAN", "starting_structure": "a calculated one from the Materials Project"}, "ground_state": {"method": "r²SCAN", "program": "dft", "energy_above_hull_meV_per_atom": 0, "magnetic_order": "antiferromagnetic"}, "notes_on_the_results": {"notes": ["The DFT code found the electrons' ground state again for the spectrum, with its own PAW datasets, at the structure that an earlier build had relaxed. The spectrum's ε₁ includes, at each photon energy, the part from the empty bands above those that are summed, and from the atoms' cores where their datasets allow that.", "The free electrons' plasma energy is 3.47 eV (3.7 across c and 3.0 along c). The plasmon is given for light polarised across c, where the crystal conducts best. That polarisation's ε₁ first rises through zero at 0.68 eV, but with an ε₂ of 29 that is too damped to count as a plasmon. The lowest zero that is sharp, or has little loss, is the plasmon at 19.28 eV.", "Up to 8 eV, the mean ε₂ of the transitions between bands has a local peak of 17 at 3.8 eV. For light polarised across c, the ε₂ of the transitions between bands is already over 1 at 0.3 eV, the lowest energy that is looked at, so no onset is given. A clear window, in which it stays under 1 just above the plasmon, is looked for only where the plasmon lies under 5 eV.", "At 633 nm, depending on the polarisation, it reflects 55% across c and 47% along c, a contrast of 8 points.", "The absorption of a small sphere of it in water has no strong, clear peak between 0.5 and 5 eV, but rises to 46 μm² per μm³ by 5 eV. The sphere's plasmon needs ε₁ near −3.5 and a small ε₂.", "From 3.88 eV to 4.68 eV, ε₁ is negative for one polarisation and positive for another, and that is the widest of several such stretches. But to count as hyperbolic it has to be larger in size than ε₂ in both, and no such range is 0.05 eV wide. Within that stretch it comes nearest at 4.40 eV, where ε is −3.3 + 14i across c and 5.1 + 19i along c.", "ε₁ only grazes zero at the plasmon of 19.28 eV, so a small change in ε₁ would remove that crossing. At energies just above the plasmon it stays under 0.03, and it turns negative again at 19.52 eV. Its widest positive stretch after that is from 20.76 eV to the spectrum's end, at 24.00 eV."]}, "run_times": {"this_property": ["r²SCAN single point with independent-particle optics (8 atoms, 1,024 k-points, 54 empty bands, k·p interpolation between the k-points, spin-polarised): 30 s on 16 vCPUs (Intel Xeon)."]}}